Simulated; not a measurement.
{"formula": "HfTiNi2Sn2", "space_group": "Pm", "property": "band gap", "method": {"name": "HSE06, without phonons or spin–orbit coupling, but for the values that name the coupling", "program": "dft", "known_error": "In our tests on eight compounds of Cr, Fe, Co or Ni without moments, HSE06's gap was always wider than the measured one, by 0.5 to 2.3 eV, about as much as it lay above plain r²SCAN's."}, "notes": ["The change that spin–orbit coupling makes to the gap is from HSE06 made self-consistent with it.", "Coordinates of k are in the reciprocal axes of the conventional cell."], "structure": {"cell": {"a": 8.479, "b": 4.24, "c": 12.715, "beta": 109.46}, "sites": [["Hf", "1a", 0, 0, 0], ["Hf", "1a", 0.2496, 0, 0.4986], ["Hf", "1a", 0.5015, 0, 0.0013], ["Hf", "1b", 0.1244, 0.5, 0.7485], ["Ti", "1a", 0.7504, 0, 0.5], ["Ti", "1b", 0.3756, 0.5, 0.2512], ["Ti", "1b", 0.6261, 0.5, 0.75], ["Ti", "1b", 0.8757, 0.5, 0.2501], ["Ni", "1a", 0.0573, 0, 0.6217], ["Ni", "1a", 0.3159, 0, 0.1293], ["Ni", "1a", 0.5657, 0, 0.6245], ["Ni", "1a", 0.8144, 0, 0.1296], ["Ni", "1b", 0.1873, 0.5, 0.3717], ["Ni", "1b", 0.441, 0.5, 0.8733], ["Ni", "1b", 0.6864, 0.5, 0.3747], ["Ni", "1b", 0.9331, 0.5, 0.8732], ["Sn", "1a", 0.1254, 0, 0.2498], ["Sn", "1a", 0.38, 0, 0.7487], ["Sn", "1a", 0.6272, 0, 0.2542], ["Sn", "1a", 0.8695, 0, 0.7474], ["Sn", "1b", 0.2518, 0.5, 0.0026], ["Sn", "1b", 0.5052, 0.5, 0.5], ["Sn", "1b", 0.7512, 0.5, 0.0018], ["Sn", "1b", 0.9933, 0.5, 0.4956]], "relaxed_in": "r²SCAN", "starting_structure": "a calculated one from the Open Quantum Materials Database"}, "values": {"band_gap_eV": 0.53, "gap_type": "direct", "valence_top_at": "Γ", "conduction_bottom_at": "Γ", "least_direct_gap_eV": 0.53, "band_gap_with_spin_orbit_eV": 0.51, "least_direct_gap_with_spin_orbit_eV": 0.51}, "ground_state": {"method": "r²SCAN", "program": "dft", "energy_above_hull_meV_per_atom": 9, "band_gap_eV": 0.52, "band_gap_with_spin_orbit_eV": 0.51, "magnetic_order": "none"}, "notes_on_the_results": {"notes": ["The conduction bands are as low at the zone-boundary point k = (0, 0.5, 0.5), to within 0.01 eV."]}, "run_times": {"this_property": ["HSE06 single point with band energies (24 atoms, 50 k-points, bands at 6 k-points): 87 s on 32 vCPUs (AMD EPYC).", "HSE06 single point with band energies (24 atoms, 12 k-points, bands at 1 k-point): 45 s on 16 vCPUs (AMD EPYC).", "HSE06+SOC single point with band energies (24 atoms, 12 k-points, bands at 1 k-point): 4.3 min on 32 vCPUs (AMD EPYC).", "Together these used 3.3 vCPU-hours."]}}